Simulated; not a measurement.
{"property": "core-level binding energies and their shifts (XPS)", "surface": "hydroxylated monoclinic HfO₂(-111), with 2.3 terminal OH and 2.3 bridging OH per nm²", "species": "What this step leaves on the surface.", "step": "Co-reactant's ligand exchange, on hydroxylated monoclinic HfO₂(-111), with 2.3 terminal OH and 2.3 bridging OH per nm²: first Hf(NEtMe)₄ binds at O–H and loses NEtMe as HNEtMe; then the grafted group loses NEtMe as HNEtMe to another O–H; and in this step H₂O replaces the grafted group's NEtMe with OH, releasing HNEtMe", "equation": "(O)₂Hf(NEtMe)₂* + H₂O → (O)₂Hf(NEtMe)(OH)* + HNEtMe", "notation": "A star marks what is bound to the surface. The atoms before a grafted atom count the surface's hydrogens that its ligands have taken, and it may be bonded to more. NEtMe is ethylmethylamido.", "molecules": ["Hf(NEtMe)₄, tetrakis(ethylmethylamido)hafnium (TEMAH)", "H₂O, water", "HNEtMe, ethylmethylamine"], "structure_from": "r²SCAN+rVV10 in our DFT code relaxed it, after a search with a learned potential. In that functional the step's energy is -0.71 eV, where a negative one is downhill. That doesn't show that the step occurs, and the product may have lower forms.", "series": ["Core levels after a step on several surfaces: first Hf(NEtMe)₄ binds at X–H and loses NEtMe as HNEtMe; then the grafted group loses NEtMe as HNEtMe to another X–H; and in this step H₂O replaces the grafted group's NEtMe with OH, releasing HNEtMe, changing the surface", "Core levels after a step on hydroxylated monoclinic HfO₂(-111), with 2.3 terminal OH and 2.3 bridging OH per nm²: first HfL₄ binds at O–H and loses L as HL; then the grafted group loses L as HL to another O–H; and in this step H₂O replaces the grafted group's L with OH, releasing HL, changing the ligand L", "Core levels after a step on hydroxylated monoclinic HfO₂(-111), with 2.3 terminal OH and 2.3 bridging OH per nm²: H₂O replaces one NEtMe of grafted Hf(NEtMe)₄, changing the number of ligands lost to the surface before"], "slab": "The slab was cut from the bulk crystal, with 3 trilayers, of which the lowest is held. Water was split on it, at places that were sought with the learned potential PET-MAD and ranked in r²SCAN+rVV10. Its back has the same ending, which is held too. Here its cell has 79 O, 37 Hf, 19 H, 3 C and N in all, on 1.31 nm², which makes 0.76 of the added species per nm². A terminal OH can lean over to bridge two Hf at almost no change of energy, so an adsorbate can move it. On the like face of ZrO₂ every OH is bridging.", "definition": "A binding energy is the energy that takes one electron out of that atom's core shell, with the other electrons relaxed and the nuclei held, as in the main line of an X-ray photoelectron spectrum (XPS). It counts from the clean face's vacuum level, with the substrate's own lines held where they are on the clean face, as spectra are aligned in practice. A measured spectrum counts from the sample's Fermi level, and so lies several eV lower, so it's the distances between the lines here, the substrate's included, that compare with one. A shift is this line less the other, so that a positive one is a higher binding energy. Its initial-state part is the change in the depth of the shell's Kohn–Sham level without a hole, and its final-state part is the rest, which is negative where the hole is better screened. Satellites, multiplets and vibrations are left out.", "method": "Plane-wave PAW DFT in VASP 6.6.1, in r²SCAN, HSE06 and PBEsol, all on that one structure, with a cutoff of 450 eV, real-space projectors, Gaussian smearing of 0.05 eV, the Γ point, and the Coulomb kernel cut off across the vacuum. The PAW files are O, Hf_sv_GW, H, C and N_GW. Each energy is the difference of two self-consistent total energies, with and without the hole (ΔSCF). The hole is spherical and has no spin, and the rest of the core is frozen. The runs have no spin. The electron leaves the slab. Our own classical correction turns the thin slab, with a hole in every cell, into a thick solid with one hole. It treats the hole as a charge in a layered dielectric (after Komsa and Pasquarello, Phys. Rev. Lett. 110, 095505, 2013), whose permittivity is the slab's own answer to a field in r²SCAN. With a hole the bands' fillings are held, with few or no empty bands, so VASP's warnings of too few bands and of their order are expected. The energy is minimised until a step gains under 3 meV, or for at most 16 steps (twice, if those still gain over 30), in PBEsol from the ground state's orbitals, and then in each other functional from the last one's. That aims at the state which grows out of the ground state, though where the hole pulls an empty level down, electrons can drift into it. Charges are Bader's, from critic2, and count the hole's own. They're only a rough guide to a shift, since a hole makes its atom's basin swell, and the border between two atoms of one element moves easily. So a species' gain of Bader electrons overstates what the hole draws from the slab, most of all where its atom is bonded to the surface. A bond here is a distance within about 0.4 Å of the sum of two covalent radii.", "scale": "The calculation gives only differences, so each functional is made to match one measured line of each element, which no shift depends on: Hf 4f7/2 at 14.2 eV from the Fermi level in hafnium (as given by the X-Ray Data Booklet), with HSE06 made to match r²SCAN on HfCl4 gas instead; O 1s at 539.9 eV in H2O gas (as given by Ozaki et al., 2016); N 1s at 405.52 eV in NH3 gas (as given by Jana and Herbert, 2023); C 1s at 290.84 eV in CH4 gas (as given by Wang and Chong, 2025). ", "known_errors": "Our lab check was on OH, water and small molecules on oxides, half of them on TiO₂. r²SCAN missed 14 measured shifts between two lines of one element in one sample by 0.30 eV on average, or 11% of their mean size (HSE06 by 0.31 eV and PBEsol by 0.29 eV), and by 1.1 at most, and had the right sign in 14 of the 14 of 0.2 eV or more. It missed 4 distances between lines of unlike elements by 0.34 eV on average, or 0.16% (HSE06 by 0.26 eV and PBEsol by 0.53 eV), and by 0.5 at most. That met our own marks. It had no case like this one, with such a species on this sort of substrate, so these values' errors may be larger. A transition metal's own line in a compound is less sure: r²SCAN missed 6 measured shifts of Ti, Cr, Fe and Co between gases by 0.45 eV on average, or 18% (HSE06 by 0.30 eV). The scale of Hf is set in a metallic crystal, and carries over to other materials less well. On such scales r²SCAN's binding energies of gases were off from measurements by -0.1 to +0.1 eV for Sn, -1.2 to -0.3 eV for Ti, -1.1 to -0.3 eV for Cr, +0.3 to +0.4 eV for Fe and +0.2 to +0.9 eV for Co (at most 0.3%), and no other element was tested. A distance between such a line and another element's has that error too, and shifts between like compounds should be surer. On the molecules by which we chose the PAW files, r²SCAN's shifts differed on average from those of all-electron PySCF, whose whole core relaxes, by 0.04 eV for Hf (2%; 3 molecules; 0.25 eV in the final-state part alone), 0.03 eV for O (2%; 8 molecules; 0.05 eV in the final-state part alone), 0.04 eV for N (1%; 8 molecules; 0.02 eV in the final-state part alone) and 0.05 eV for C (1%; 10 molecules; 0.03 eV in the final-state part alone). In tests on a few insulators and semiconductors, a line moved by 0.03 eV on average and 0.16 at most with the holes twice as far apart, at the same coverage (21 holes, in PBEsol); by 0.03 eV on average and 0.10 at most with a thicker slab (9 holes, in PBEsol); by 0.01 eV on average and 0.08 at most with a finer k-mesh (15 holes, in PBEsol); by 0.03 eV on average and 0.13 at most with a cutoff of 600 eV and exact projectors (9 holes, in r²SCAN). Between our thin slabs of one compound, the distance of the substrate's own lines from each other varies by up to about 0.4 eV (0.7 in SrTiO₃). No shift of a surface species from a free molecule was checked against measurements, and such a one also has the error of the face's vacuum level. The lines are for this coverage, and include the field of the species in the other cells. In three PBEsol tests outside metals, a quarter of the coverage moved a line by 0.14 to 0.37 eV, or 14 to 27% of the species' change to the vacuum level. A line also depends on its structure: bonds 0.02 Å shorter moved one molecule's Hf 4f by 0.22 eV.", "substrate": {"about": "Its own lines are of a hole on one atom near the clean slab's middle, which is only 5 Å under its outermost atoms, moved by their initial-state shifts to the mean of that element's atoms there.", "binding_energy_eV": {"Hf 4f7/2": {"r²SCAN": 21.33, "HSE06": 21.31, "PBEsol": 20.97}, "O 1s": {"r²SCAN": 535.2, "HSE06": 535.2, "PBEsol": 535.35}}, "standard_deviation_of_those_atoms'_levels_in_r²SCAN_eV": {"Hf": 0.05, "O": 0.21}, "electronic_permittivity_in_the_slab's_middle_in_r²SCAN": 4.5, "change_of_the_vacuum_level_from_the_clean_face's_in_r²SCAN_eV": -0.35}, "lines": [{"line": "Hf 4f7/2", "atom": "Hf1", "which_is": "Hf in C3H9HfNO, bonded to N and O, and to 3 O of the surface", "atoms_like_it_with_itself": 1, "bond_lengths_ang": {"N": [2.02], "O": [2.13], "surface O": [1.91, 2.07, 2.26]}, "height_over_the_clean_face's_outermost_heavy_atom_ang": 0.4, "binding_energy_eV": {"r²SCAN": 20.81, "HSE06": 20.8, "PBEsol": 20.49}, "shifts": [{"from": "the substrate's own line", "eV": {"r²SCAN": -0.52, "HSE06": -0.51, "PBEsol": -0.48}, "initial-state_part_in_r²SCAN_eV": -0.69, "final-state_part_in_r²SCAN_eV": 0.17}, {"from": "free Hf(NEtMe)4's Hf bonded to 4 N", "eV": {"r²SCAN": 0.68, "HSE06": 0.67, "PBEsol": 0.63}, "initial-state_part_in_r²SCAN_eV": 1.31, "final-state_part_in_r²SCAN_eV": -0.63}], "in_r²SCAN": {"bader_charge_without_and_with_the_hole_e": [2.48, 2.57], "species'_gain_of_bader_electrons_with_the_hole": 0.51, "correction_for_the_hole's_images_already_included_eV": 2.68}}, {"line": "O 1s", "atom": "O2", "which_is": "O in C3H9HfNO, bonded to H and Hf, and to Hf of the surface", "atoms_like_it_with_itself": 1, "bond_lengths_ang": {"H": [0.96], "Hf": [2.13], "surface Hf": [2.18]}, "height_over_the_clean_face's_outermost_heavy_atom_ang": 0.4, "binding_energy_eV": {"r²SCAN": 536.63, "HSE06": 536.64, "PBEsol": 536.63}, "shifts": [{"from": "the substrate's own line", "eV": {"r²SCAN": 1.43, "HSE06": 1.45, "PBEsol": 1.28}, "initial-state_part_in_r²SCAN_eV": 0.32, "final-state_part_in_r²SCAN_eV": 1.11}, {"from": "free H2O's O bonded to 2 H", "eV": {"r²SCAN": -3.27, "HSE06": -3.26, "PBEsol": -3.27}, "initial-state_part_in_r²SCAN_eV": -0.04, "final-state_part_in_r²SCAN_eV": -3.23}], "in_r²SCAN": {"bader_charge_without_and_with_the_hole_e": [-1.31, -0.85], "species'_gain_of_bader_electrons_with_the_hole": 0.24, "correction_for_the_hole's_images_already_included_eV": 2.61}}, {"line": "N 1s", "atom": "N3", "which_is": "N in C3H9HfNO, bonded to 2 C and Hf", "atoms_like_it_with_itself": 1, "bond_lengths_ang": {"C": [1.45, 1.45], "Hf": [2.02]}, "height_over_the_clean_face's_outermost_heavy_atom_ang": 2.4, "binding_energy_eV": {"r²SCAN": 402.69, "HSE06": 402.75, "PBEsol": 402.84}, "shifts": [{"from": "free Hf(NEtMe)4's N bonded to 2 C and Hf", "eV": {"r²SCAN": -0.06, "HSE06": -0.07, "PBEsol": -0.09}, "initial-state_part_in_r²SCAN_eV": 0.63, "final-state_part_in_r²SCAN_eV": -0.69}], "in_r²SCAN": {"bader_charge_without_and_with_the_hole_e": [-1.3, -1.2], "species'_gain_of_bader_electrons_with_the_hole": 0.22, "correction_for_the_hole's_images_already_included_eV": 2.92}}, {"line": "C 1s", "atom": "C4", "which_is": "C in C3H9HfNO, bonded to 2 H, N and C", "atoms_like_it_with_itself": 1, "bond_lengths_ang": {"H": [1.1, 1.1], "N": [1.45], "C": [1.52]}, "height_over_the_clean_face's_outermost_heavy_atom_ang": 3.0, "binding_energy_eV": {"r²SCAN": 290.78, "HSE06": 290.82, "PBEsol": 290.77}, "shifts": [{"from": "free Hf(NEtMe)4's C bonded to 2 H, N and C", "eV": {"r²SCAN": -0.03, "HSE06": -0.03, "PBEsol": -0.07}, "initial-state_part_in_r²SCAN_eV": 0.68, "final-state_part_in_r²SCAN_eV": -0.71}], "in_r²SCAN": {"bader_charge_without_and_with_the_hole_e": [0.44, -0.73], "species'_gain_of_bader_electrons_with_the_hole": 0.16, "correction_for_the_hole's_images_already_included_eV": 3.01}}, {"line": "C 1s", "atom": "C5", "which_is": "C in C3H9HfNO, bonded to 3 H and N", "atoms_like_it_with_itself": 1, "bond_lengths_ang": {"H": [1.09, 1.1, 1.1], "N": [1.45]}, "height_over_the_clean_face's_outermost_heavy_atom_ang": 3.3, "binding_energy_eV": {"r²SCAN": 290.61, "HSE06": 290.64, "PBEsol": 290.57}, "shifts": [{"from": "free Hf(NEtMe)4's C bonded to 3 H and N (the mean of 4 such atoms, at 290.79 eV in r²SCAN, which lie from 290.73 to 290.92)", "eV": {"r²SCAN": -0.18, "HSE06": -0.17, "PBEsol": -0.19}, "initial-state_part_in_r²SCAN_eV": 0.36, "final-state_part_in_r²SCAN_eV": -0.54}], "in_r²SCAN": {"bader_charge_without_and_with_the_hole_e": [0.35, -0.74], "species'_gain_of_bader_electrons_with_the_hole": 0.15, "correction_for_the_hole's_images_already_included_eV": 3.06}}, {"line": "C 1s", "atom": "C6", "which_is": "C in C3H9HfNO, bonded to 3 H and C", "atoms_like_it_with_itself": 1, "bond_lengths_ang": {"H": [1.09, 1.1, 1.1], "C": [1.52]}, "height_over_the_clean_face's_outermost_heavy_atom_ang": 2.1, "binding_energy_eV": {"r²SCAN": 290.16, "HSE06": 290.19, "PBEsol": 290.11}, "shifts": [{"from": "free Hf(NEtMe)4's C bonded to 3 H and C", "eV": {"r²SCAN": 0.05, "HSE06": 0.07, "PBEsol": 0.0}, "initial-state_part_in_r²SCAN_eV": 0.92, "final-state_part_in_r²SCAN_eV": -0.87}], "in_r²SCAN": {"bader_charge_without_and_with_the_hole_e": [-0.05, -1.14], "species'_gain_of_bader_electrons_with_the_hole": 0.14, "correction_for_the_hole's_images_already_included_eV": 2.9}}, {"line": "Hf 4f7/2", "atom": "Hf7", "which_is": "surface Hf bonded to 6 O, and to O of the species", "atoms_like_it_with_itself": 1, "bond_lengths_ang": {"O": [2.07, 2.08, 2.11, 2.13, 2.27, 2.33], "species O": [2.18]}, "height_over_the_clean_face's_outermost_heavy_atom_ang": -1.8, "binding_energy_eV": {"r²SCAN": 21.43, "HSE06": 21.43, "PBEsol": 21.04}, "shifts": [{"from": "the substrate's own line", "eV": {"r²SCAN": 0.1, "HSE06": 0.12, "PBEsol": 0.07}, "initial-state_part_in_r²SCAN_eV": 0.03, "final-state_part_in_r²SCAN_eV": 0.07}], "in_r²SCAN": {"bader_charge_without_and_with_the_hole_e": [2.66, 2.81], "correction_for_the_hole's_images_already_included_eV": 2.39}}, {"line": "O 1s", "atom": "O8", "which_is": "surface O bonded to 3 Hf, and to Hf of the species", "atoms_like_it_with_itself": 1, "bond_lengths_ang": {"Hf": [2.09, 2.33, 2.41], "species Hf": [2.26]}, "height_over_the_clean_face's_outermost_heavy_atom_ang": -1.0, "binding_energy_eV": {"r²SCAN": 535.36, "HSE06": 535.39, "PBEsol": 535.48}, "shifts": [{"from": "the substrate's own line", "eV": {"r²SCAN": 0.16, "HSE06": 0.19, "PBEsol": 0.14}, "initial-state_part_in_r²SCAN_eV": 0.17, "final-state_part_in_r²SCAN_eV": -0.01}], "in_r²SCAN": {"bader_charge_without_and_with_the_hole_e": [-1.36, -0.83], "correction_for_the_hole's_images_already_included_eV": 2.46}}, {"line": "O 1s", "atom": "O9", "which_is": "surface O bonded to 2 Hf, and to Hf of the species", "atoms_like_it_with_itself": 1, "bond_lengths_ang": {"Hf": [2.1, 2.12], "species Hf": [2.07]}, "height_over_the_clean_face's_outermost_heavy_atom_ang": -0.7, "binding_energy_eV": {"r²SCAN": 535.13, "HSE06": 535.14, "PBEsol": 535.26}, "shifts": [{"from": "the substrate's own line", "eV": {"r²SCAN": -0.07, "HSE06": -0.05, "PBEsol": -0.08}, "initial-state_part_in_r²SCAN_eV": -0.17, "final-state_part_in_r²SCAN_eV": 0.1}], "in_r²SCAN": {"bader_charge_without_and_with_the_hole_e": [-1.31, -0.79], "correction_for_the_hole's_images_already_included_eV": 2.49}}, {"line": "O 1s", "atom": "O10", "which_is": "surface O bonded to Hf, and to Hf of the species", "atoms_like_it_with_itself": 1, "bond_lengths_ang": {"Hf": [2.02], "species Hf": [1.91]}, "height_over_the_clean_face's_outermost_heavy_atom_ang": 0.0, "binding_energy_eV": {"r²SCAN": 534.6, "HSE06": 534.56, "PBEsol": 534.76}, "shifts": [{"from": "the substrate's own line", "eV": {"r²SCAN": -0.6, "HSE06": -0.63, "PBEsol": -0.59}, "initial-state_part_in_r²SCAN_eV": -0.7, "final-state_part_in_r²SCAN_eV": 0.1}], "in_r²SCAN": {"bader_charge_without_and_with_the_hole_e": [-1.22, -0.73], "correction_for_the_hole's_images_already_included_eV": 2.57}}], "agreement_of_the_functionals": {"shifts_whose_sign_they_agree_on": 7, "shifts_whose_sign_they_disagree_on": 0, "other_shifts_within_0.1_eV_of_zero_in_one_or_more": 5, "their_mean_span": "0.05 eV, or 8% of the shifts' mean size"}, "clean_face's_top_atoms'_binding_energies_in_r²SCAN_eV": ["O bonded to H and Hf, 0.0 Å deep: 535.96", "Hf bonded to 7 O, 1.9 Å deep: 21.28", "Hf bonded to 7 O, 2.2 Å deep: 21.59", "O bonded to H and 2 Hf, 0.6 Å deep: 536.22", "O bonded to 3 Hf, 1.3 Å deep: 534.75", "O bonded to 3 Hf, 1.2 Å deep: 535.15", "Hf bonded to 6 O, 1.9 Å deep: 21.52", "O bonded to 4 Hf, 2.8 Å deep: 535.51", "O bonded to 3 Hf, 2.0 Å deep: 534.75", "O bonded to 3 Hf, 1.7 Å deep: 535.11", "O bonded to 3 Hf, 3.2 Å deep: 535.19"], "structure": {"about": "In Å, with z along the outward normal. The atoms with lines are numbered, and the rest of the species and the slab's nearest atoms follow.", "cell_ang": [[11.87, 0.0, 0.0], [-4.945, 11.033, 0.0], [0.0, 0.0, 25.0]], "atoms": ["Hf1 0.00 0.00 0.00", "O2 2.12 0.20 -0.08", "N3 -0.49 -0.23 1.95", "C4 -0.47 -1.53 2.59", "C5 -0.93 0.83 2.84", "C6 -0.02 -2.61 1.62", "Hf7 2.40 0.10 -2.24", "O8 0.91 -1.50 -1.43", "O9 -1.66 -0.52 -1.11", "O10 -0.23 1.84 -0.43", "H -0.01 -3.59 2.11", "H 0.99 -2.42 1.26", "H -0.70 -2.70 0.77", "H 0.20 -1.51 3.46", "H -1.47 -1.77 2.98", "H -0.27 0.92 3.71", "H -1.95 0.64 3.22", "H -0.94 1.79 2.32", "H 2.49 1.02 0.27", "Hf -0.12 2.47 -2.35", "O 4.41 0.63 -2.19", "O 2.42 -0.18 -4.30", "Hf -0.71 -1.51 -2.74", "Hf -3.33 0.29 -2.10", "O 3.40 -1.76 -2.34", "O 1.99 2.16 -1.94", "O 0.31 0.48 -3.03", "Hf 2.22 -3.40 -2.11", "O 0.44 -3.29 -3.25", "O -2.43 -0.62 -3.61", "O -2.12 1.91 -2.42", "O -1.89 -3.09 -2.20", "H 6.65 5.51 0.08", "O -4.34 -1.60 -1.76", "O 5.84 5.57 -0.43", "O -1.21 4.29 -2.13", "O 4.55 3.23 -1.08", "Hf 5.46 -1.23 -2.36", "Hf 0.67 0.64 -5.15"]}, "run_times": ["the ground state of a slab in VASP, in PBEsol and then r²SCAN and then HSE06, with its answer to a field (139 atoms): 5,051 s on 16 vCPUs (AMD EPYC).", "a core hole of a slab in VASP, in PBEsol and then r²SCAN and then HSE06, 10 runs (139 atoms): 1,977 to 4,305 s each on 16 vCPUs (AMD EPYC, Intel Xeon)."]}